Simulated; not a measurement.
{"formula": "LiNb3O8", "space_group": "P2_1/c", "property": "Seebeck coefficient against doping and temperature", "of": {"carriers": "electrons"}, "method": {"name": "Boltzmann equation at a constant relaxation time, on r²SCAN's bands with spin–orbit coupling", "program": "The DFT code and BoltzTraP2 26.3.1", "known_error": "In our only tests with gaps over 1 eV in r²SCAN, on three oxides and TiCoSb, whose gaps reach 2.2 eV, it fell short of all 14 measured coefficients, typically by a third. Our checks add no k-points between the lines that a note describes, so a value can occasionally be off by several times what they show, above all where many bands cross near an edge, as in a supercell."}, "notes": ["Each mass is that of one parabolic band with as many electrons and the same conductivity or Seebeck coefficient.", "The values without an axis are for grains of all orientations side by side. In so low a symmetry the axes are the conductivity's principal ones, which are found anew at each doping and temperature.", "While one sign of carrier conducts, the coefficient depends on how the relaxation time changes with energy, and not on its length. The second set of values has scattering in proportion to the density of states, which in doped crystals missed measurements by more, nearly always falling short, and sometimes had the wrong sign.", "Doping only moves the Fermi level in the static crystal's bands, which is crude at 10²¹ per cm³. Phonon drag and polarons are left out, and whether the crystal can be so doped or so heated isn't calculated.", "The remaining notes are on the crystal's structure and ground state.", "In a wide-gap oxide of Ti, V, Nb, Ta, Mo or W, the gap in r²SCAN is typically 0 to 15% below the measured edge of absorption, by our tests."], "caution": "Some of these results are doubtful; see the notes after them.", "values": {"net_doping_per_cm3": [1e+18, 1e+19, 1e+20, 1e+21], "seebeck_coefficient_microvolt_per_K": {"300 K": [-693, -494, -298, -116], "600 K": [-770, -572, -374, -181], "900 K": [-806, -608, -409, -212]}, "seebeck_coefficient_with_scattering_by_density_of_states_microvolt_per_K": {"300 K": [-640, -442, -247, -71], "600 K": [-732, -533, -336, -147], "900 K": [-783, -585, -387, -194]}, "seebeck_coefficient_by_axis_microvolt_per_K": {"best conducting": {"300 K": [-705, -506, -310, -121], "600 K": [-766, -568, -369, -171], "900 K": [-795, -597, -398, -199]}, "second": {"300 K": [-667, -468, -271, -91], "600 K": [-770, -572, -375, -192], "900 K": [-818, -620, -422, null]}, "third": {"300 K": [-692, -494, -300, -136], "600 K": [-793, -594, -397, -207], "900 K": [-833, -635, -437, -240]}}, "conductivity_over_relaxation_time_1e18_per_ohm_m_s": {"300 K": [0.0056, 0.056, 0.54, 4.2], "600 K": [0.0033, 0.033, 0.33, 2.8], "900 K": [0.0024, 0.024, 0.24, 2.2]}, "conductivity_over_relaxation_time_by_axis_1e18_per_ohm_m_s": {"best conducting": {"300 K": [0.01, 0.1, 1.0, 8.4], "600 K": [0.0063, 0.063, 0.62, 5.4], "900 K": [0.0044, 0.044, 0.43, 3.9]}, "second": {"300 K": [0.0047, 0.047, 0.45, 2.8], "600 K": [0.0025, 0.025, 0.24, 2.0], "900 K": [0.0019, 0.019, 0.18, null]}, "third": {"300 K": [0.0018, 0.018, 0.17, 1.3], "600 K": [0.0012, 0.012, 0.12, 1.1], "900 K": [0.00095, 0.0095, 0.094, 0.89]}}, "fermi_level_above_the_conduction_band_bottom_eV": {"300 K": [-0.15, -0.09, -0.03, 0.04], "600 K": [-0.37, -0.25, -0.13, 0.0], "900 K": [-0.6, -0.42, -0.24, -0.05]}, "conductivity_mass_in_electron_masses": {"300 K": [5.0, 5.0, 5.2, 6.8], "600 K": [8.5, 8.5, 8.6, 9.9], "900 K": [12, 12, 12, 13]}, "seebeck_mass_in_electron_masses": {"300 K": [4.7, 4.7, 4.7, 4.3], "600 K": [4.3, 4.3, 4.2, 4.0], "900 K": [3.8, 3.8, 3.7, 3.6]}, "highest_power_factor_over_relaxation_time_1e10_W_per_m_K2_s": {"300 K": 6.7, "600 K": 9.3, "900 K": 9.7}, "doping_at_that_power_factor_per_cm3": {"300 K": 4e+20, "600 K": 9e+20, "900 K": 1e+21}, "seebeck_coefficient_at_that_power_factor_microvolt_per_K": {"300 K": -179, "600 K": -187, "900 K": -212}, "gap_of_these_bands_eV": 3.6}, "structure": {"cell": {"a": 7.492, "b": 5.025, "c": 15.329, "beta": 107.31}, "sites": [["Li", "4e", 0.2393, 0.2425, 0.0793], ["Nb", "4e", 0.0189, 0.7416, 0.1649], ["Nb", "4e", 0.2516, 0.7452, 0.4258], ["Nb", "4e", 0.4912, 0.2333, 0.3314], ["O", "4e", 0.0003, 0.0625, 0.0986], ["O", "4e", 0.0851, 0.584, 0.7837], ["O", "4e", 0.1479, 0.0667, 0.451], ["O", "4e", 0.2364, 0.5973, 0.155], ["O", "4e", 0.279, 0.0813, 0.8451], ["O", "4e", 0.3527, 0.6031, 0.5395], ["O", "4e", 0.4143, 0.0678, 0.2177], ["O", "4e", 0.4613, 0.578, 0.8994]], "relaxed_in": "r²SCAN", "starting_structure": "a measured one from the Crystallography Open Database"}, "ground_state": {"method": "r²SCAN", "program": "dft", "energy_above_hull_meV_per_atom": 0, "magnetic_order": "none"}, "notes_on_the_results": {"notes": ["The electrons are so heavy that they may hop rather than move in bands, which the calculation assumes.", "The bands have a gap of 3.60 eV, against a gap of 3.60 eV without spin–orbit coupling.", "The sums count the calculated bands' states within 1.2 eV of the band edges, with BoltzTraP2's limit on the Fermi function's argument (fd._FD_XMAX) set to 60. For the second set, our script finds the mean squared velocity at each energy in bins of 0.005 meV, on up to eight randomly shifted k-meshes.", "BoltzTraP2 interpolated the bands from 435 k-points that symmetry leaves distinct, and misses further points near the edges by about 2 meV. The crystal's lattice planes lie up to 14.6 Å apart, so each k-point near a band edge was put on a line of 16 across the zone, at right angles to those planes. As a check, the sums were repeated with lines of half as many, and with a Fourier series that is smoother from one line to the next, each time with other random shifts. That changes the given tables of Seebeck coefficients and conductivities by 5% or less, with a coefficient's size taken as at least 86 μV/K and at most 500. Any that it changes by over 5%, or doesn't give, is null, as is an axis's coefficient wherever its conductivity is. So is any mass or power factor that rests on one, or itself changes by over 10%, or whose best doping isn't settled.", "The highest power factor is sought among the dopings of 10¹⁷ to 10²¹ per cm³ that give the coefficient the carriers' own sign, and leave the Fermi level within 0.5 eV of the gap. At 900 K it is still rising at one of those limits."]}, "run_times": {"this_property": ["r²SCAN+SOC single point with band energies, 2 runs (48 atoms, 18 k-points): 53 s (bands at 28 k-points) and 90 s (bands at 75 k-points) on 16 vCPUs (AMD EPYC).", "r²SCAN+SOC single point with band energies, 4 runs (48 atoms, 18 k-points): from 2.5 min (bands at 94 k-points) to 10 min (bands at 93 k-points) on 16 vCPUs (Intel Xeon), summing to 21 min.", "BoltzTraP2, band interpolation and Boltzmann transport, 3 runs (48 atoms, 47 bands): from 28 s (223 irreducible k-points) to 54 s (435 irreducible k-points) on 4 vCPUs (AMD EPYC), summing to 2.2 min.", "Together these used 6.3 vCPU-hours."]}}